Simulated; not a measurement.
{"fragment": "CHCHCO", "formula": "C3H2O", "face": "Rh(111)", "about": "Part of a network of reactions for the thermal atomic layer deposition of Rh on itself. The slab was cut from the crystal at rev-vdW-DF2's lattice (a = 3.811 Å), and is 6.6 Å thick, with its lowest 50% of atoms held. In rev-vdW-DF2's tests of this slab with Cl, CO and an adatom, a finer k-mesh than the energies' moved an energy of adsorption by up to 0.01 eV (0.6%), a wider cell (where the site was the same) by 0.04 eV (2.1%), and more held layers by 0.06 eV (3.0%), where the percentages are of those energies' mean size. The clean slab has no moment in rev-vdW-DF2, but r²SCAN+rVV10 has a magnetic state that is 3 meV an atom lower, which isn't used.", "method": "Plane-wave PAW DFT. rev-vdW-DF2 made the structures and vibrations, from starts that learned potentials proposed, and r²SCAN+rVV10, optB88-vdW and RPBE are single points on those structures. optB88-vdW is close kin to rev-vdW-DF2, so their agreement shows little, and RPBE has no dispersion, so it binds large fragments too weakly. A star marks what is adsorbed. Each fragment is alone in its cell on a clean face, where a film that grows is crowded and rough. Energies are electronic, with no zero-point energy unless they say so. The slab is Rh64, with its lowest 32 atoms held, in a cell of 1.01 nm² by 22.5 Å, with a dipole correction. Its k-mesh is 2×2 shifted for structures and 3×3 shifted for energies, which are extrapolated from a Gaussian smearing of 0.2 eV. Each energy had a search for lower electronic states. rev-vdW-DF2's also tested for a magnet, and the other methods have spin only where it found one. Free molecules and solids were relaxed in rev-vdW-DF2 too, in cells and meshes of their own, and each method has one cutoff for them and the slab. Atoms count as bonded within 1.22 times the sum of their covalent radii plus 0.1 Å, and hollows of different stacking aren't told apart. Wavenumbers are with the slab held still, so by the reduced mass the stretch of a bond to one of its atoms is too low, by up to about half where that atom is much the lighter.", "search": "The learned potential PET-MAD relaxed 56 starts, which were made by docking it at random sites. It then tried 32 changes to the lowest. Another learned potential relaxed 96 more starts. DFT relaxed 5 of the proposed structures.", "known_errors": ["Against 9 binding energies of H, O and small molecules on Ru, Rh and Ir, derived from measurements, the mean absolute error was 0.33 eV (29% of the mean size) in rev-vdW-DF2, 0.49 (43%) in r²SCAN+rVV10, 0.33 (29%) in optB88-vdW and 0.29 (25%) in RPBE. In rev-vdW-DF2, all of them were too strong. RPBE's error is mostly that of NH₃ and two alkanes, which it binds too weakly or not at all. In rev-vdW-DF2, 7 differences between them of over 0.2 eV (0.61 on average) were 25% off, and 100% had the right sign. So rev-vdW-DF2 missed our pass mark (0.2 eV and 25%, with differences under 50% off and 85% right in sign). Trends between faces are barely tested. No measured case had a halogen, a precursor or a large ligand, or was on Mo or a compound.", "A random 75 early fragments were searched again, about three times as hard and from another seed. In rev-vdW-DF2 that found a state over 0.1 eV lower (3% of a mean formation energy) in 6 of them, by at most 0.8 eV. The larger ones among them had had about 50 to 65 starts on PET-MAD, where later ones have 112."], "first_starts_that_became_something_else_on_PET-MAD": {"CHCCO* + H*": 1, "cyclo[CCHCHO]*": 1}, "formation_energy_eV": {"reaction": "3 CH4(g) + H2O(g) → CHCHCO* + 6 H2(g)", "rev-vdW-DF2": 3.23, "r²SCAN+rVV10": 3.45, "optB88-vdW": 3.27, "RPBE": 4.66, "range": "1.43 eV, 39% of their mean size (0.22 eV without RPBE)", "signs": "agree"}, "in_rev-vdW-DF2": {"bonded": "C to 3 Rh (×2); C to 1 Rh; O to 1 Rh", "bonds_to_the_slab_Å": {"C1–Rh(s)": [1.99, 2.27, 2.46], "C3–Rh(s)": [2.21], "C5–Rh(s)": [2.02, 2.29, 2.43], "O6–Rh(s)": [2.13]}, "own_bonds_Å": {"C1–H2": 1.11, "C1–C3": 1.42, "C3–H4": 1.1, "C3–C5": 1.45, "C5–O6": 1.28}, "bader_charge_e": -0.61, "bader_charges_e": {"C1": -0.24, "H2": 0.06, "C3": -0.06, "H4": 0.07, "C5": 0.57, "O6": -1.01}, "work_function_eV": {"clean": 5.43, "with_it": 5.17}, "d_band_centre_of_the_bonded_atoms_when_clean_eV": -1.77, "largest_move_of_a_slab_atom_Å": 0.13, "wavenumbers_cm-1": "130 189 207 314 321 411 461 535 578 713 867 974 1114 1196 1294 1350 2882 3019", "poses_and_their_eV_above_it_on_the_structures_mesh": [["C to 3 Rh (×2); C to 1 Rh; O to 1 Rh", 0.0], ["C to 2 Rh; C to 1 Rh; C to 3 Rh; O to 1 Rh", 0.06], ["C to 3 Rh; C to 1 Rh (×2)", 0.17], ["C to 2 Rh; C to 1 Rh (×2)", 0.31]], "structure_Å": "C1 0.00 0.00 1.63; H2 -0.70 0.65 2.20; C3 0.23 -1.28 2.20; H4 -0.36 -1.63 3.06; C5 1.21 -2.19 1.65; O6 1.32 -3.40 2.08; Rh(s) -0.40 -1.63 0.11; Rh(s) -1.72 0.73 0.03; Rh(s) 1.01 0.74 0.08; Rh(s) 1.04 -4.03 0.06; Rh(s) 2.36 -1.63 0.08"}, "run_times": ["a search for a fragment's poses with the learned potential PET-MAD (70 atoms): 196 s on 16 vCPUs (AMD EPYC).", "relaxations with a learned potential, and not DFT (70 atoms): 12 s on one shared H100.", "rev-vdW-DF2 relaxation of a slab, 6 runs (64 to 70 atoms): 27 to 82 s each on 16 vCPUs (AMD EPYC).", "rev-vdW-DF2 single point on a slab, with a search for lower electronic states, 4 runs (64 to 70 atoms): 21 to 298 s each on 16 vCPUs (AMD EPYC).", "r²SCAN+rVV10 single point on a slab, with a search for lower electronic states, 2 runs (64 to 70 atoms): 103 to 152 s each on 16 vCPUs (AMD EPYC).", "optB88-vdW single point on a slab, with a search for lower electronic states, 2 runs (64 to 70 atoms): 43 to 53 s each on 16 vCPUs (AMD EPYC).", "RPBE single point on a slab, with a search for lower electronic states, 2 runs (64 to 70 atoms): 26 to 33 s each on 16 vCPUs (AMD EPYC).", "rev-vdW-DF2 force constants of an adsorbate by finite differences in the DFT code (70 atoms): 426 s on 16 vCPUs (AMD EPYC)."]}